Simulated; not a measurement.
{"material": "RhO₂ on InAlP₂(110)", "family": "metallic compounds on III–V and II–VI semiconductors", "design": {"semiconductor": "InAlP2", "face": "(110)", "contact": "RhO2"}, "name": "RhO₂ on InAlP₂(110)", "semiconductor": "InAlP2", "semiconductor_face": "(110)", "contact": "RhO2", "contact_structure": "relaxed from COD 1538934", "contact_space_group": "P4_2/mnm", "spin": "none, so any magnetic order is left out", "terminating_element": null, "segregated_element": null, "method": "Periodic cells of alternating semiconductor and contact, each with two interfaces and its own orientation of the contact, which takes the strain. The learned potential PET-MAD chose each cell's endings and arrangement. Our DFT code then relaxed all but the semiconductor's middle in r²SCAN (PAW, 480 eV). A barrier joins r²SCAN's Fermi level to the bulk's HSE06 band edges through the electrostatic potential in that middle, with spin–orbit coupling in the valence edge. It and the interface energy are means of the cell's two interfaces. The interface energy is against the bulk semiconductor and the strained contact, whose strain energy is the learned potential's, at the chemical potentials given, which are in the middle of any range that is left free, and against the pure element for any added atoms. That with no reservoir has each cell at the potentials that favour it least, of those that the two crystals allow with the difference between the two mixed elements held as given. A relaxation has settled once its forces are under 0.12 eV/Å and the next step promises under 0.03 eV, or once they are under 0.35 eV/Å and two steps have gained under 0.03 eV.", "check_against_measurements": {"summary": "This method failed its comparison with measurements on such contacts. Against 47 published barriers of cleanly laid contacts on III–V crystals, nearly all pure metals and two on an antimony-covered face, it was 0.30 eV off (root mean square), and 0.19 eV too low on average. The difference between two contacts on one crystal was 0.22 eV off, which is worse than the 0.17 eV of predicting none, though the difference between two semiconductors under one metal did beat that. These compounds, the ordered alloys and interface energies are unchecked. So these values are this method's, and aren't known to be a real contact's.", "properties": {}}, "notes": ["every interface is clean and at 0 K; the search lets the outer 3 to 4 Å of each crystal mix, which for a reactive metal can take up most or all of the contact, as that may be only 11 Å thick", "the search is short and can miss the lowest arrangement, and the barriers have no image lowering or band bending", "the k-mesh is shifted to leave out the zone's centre, so states at a band's very edge aren't sampled; a negative barrier means that the Fermi level lies in the band, and its size is rough", "VASP supplied the band edges' small steps from the k-mesh to the true extrema, and the spin–orbit shift", "the two mixed elements' chemical potentials differ as the energies of formation of InP and AlP do, or as nearly as the contact allows", "InAlP₂ is an ordered crystal, which stands for the alloy with equal parts"], "caution": "Some of these results are doubtful; see the notes after them.", "electron_barrier_eV": 1.68, "hole_barrier_eV": 0.55, "hse06_band_gap_eV": 2.23, "interface_energy_J_per_m2": -4.92, "interface_energy_with_no_reservoir_J_per_m2": -3.79, "values_are": "means over the cells", "cells_without_a_result": 0, "barrier_standard_error_eV": 0.27, "barrier_standard_error_is": "from these cells' scatter", "chemical_potentials_against_the_elements_eV": {"In": -0.36, "Al": -1.1, "P": -0.36, "Rh": -1.43, "O": -0.71}, "cells": [{"contact_face": "(100)", "contact_strains_percent": [6.2, 3.5], "area_angstrom2": 45.7, "formula": "Al18In15O43P28Rh18", "electron_barrier_eV": 1.42, "hole_barrier_eV": 0.81, "interface_energy_J_per_m2": -4.94, "k_mesh": [6, 4, 1], "largest_force_eV_per_angstrom": 0.156, "relaxation_settled": true, "thickest_mixed_layer_angstrom": 2.9, "contact_atoms": 61, "contact_atoms_over_3.6_angstrom_from_the_semiconductors": 25, "structure_from_the_learned_potential": {"lattice_angstrom": [[0.0, 5.692, 0.0], [-8.024, 0.0, 0.0], [-1.576, -0.925, 43.609]], "species": ["Rh", "Rh", "Rh", "Rh", "O", "O", "O", "O", "Rh", "O", "Rh", "O", "Al", "Al", "O", "In", "O", "O", "O", "Al", "P", "O", "O", "In", "In", "P", "P", "P", "P", "Al", "Al", "In", "In", "P", "P", "Al", "P", "Al", "P", "In", "In", "P", "P", "Al", "P", "Al", "P", "In", "In", "P", "P", "Al", "P", "Al", "P", "In", "In", "P", "P", "Al", "P", "Al", "P", "P", "P", "In", "In", "Al", "P", "Al", "P", "P", "In", "P", "O", "P", "In", "O", "O", "O", "O", "Al", "O", "O", "Al", "Al", "Rh", "Rh", "Rh", "O", "O", "O", "O", "O", "O", "Rh", "Rh", "Rh", "O", "O", "O", "O", "O", "O", "Rh", "Rh", "Rh", "O", "O", "O", "O", "O", "O", "Rh", "Rh", "Rh", "O", "O", "O", "O", "O", "O"], "cartesian_positions_angstrom": [[-1.975, 2.623, -18.877], [-7.334, 4.833, -18.85], [-4.541, 0.647, -18.881], [-7.052, 1.641, -18.098], [-3.592, 5.046, -17.729], [-0.953, 1.619, -17.42], [-6.486, 3.713, -17.446], [-0.799, 4.605, -17.169], [-2.182, 0.332, -16.752], [-4.039, 2.433, -16.388], [-4.859, 4.32, -16.418], [-6.22, 0.428, -16.294], [-7.346, 4.567, -16.044], [-5.442, 1.815, -15.454], [-3.288, 4.95, -15.257], [-2.131, 2.942, -15.279], [-6.278, 3.361, -15.032], [-0.299, 5.191, -14.678], [-4.797, 1.298, -13.863], [-3.613, 5.7, -13.698], [-0.451, 5.816, -13.303], [-7.681, 1.399, -13.129], [-1.966, 0.539, -13.158], [-5.995, 2.601, -12.434], [-1.972, 2.839, -12.056], [-4.092, 4.228, -11.959], [-7.961, 4.334, -11.831], [-6.002, 1.302, -10.141], [-2.012, 1.263, -10.046], [-4.037, 5.643, -10.016], [-7.997, 5.72, -9.906], [-5.996, 2.814, -8.078], [-2.016, 2.836, -8.04], [-4.013, 4.39, -8.007], [-8.011, 4.363, -7.98], [-4.012, 0.0, -6.018], [-6.018, 1.294, -6.018], [-8.024, 0.0, -6.018], [-2.006, 1.294, -6.018], [-6.018, 2.846, -4.012], [-2.006, 2.846, -4.012], [-4.012, 4.398, -4.012], [-8.024, 4.398, -4.012], [-4.012, 0.0, -2.006], [-6.018, 1.294, -2.006], [-8.024, 0.0, -2.006], [-2.006, 1.294, -2.006], [-6.018, 2.846, 0.0], [-2.006, 2.846, 0.0], [-4.012, 4.398, 0.0], [-8.024, 4.398, 0.0], [-4.012, 0.0, 2.006], [-6.018, 1.294, 2.006], [-8.024, 0.0, 2.006], [-2.006, 1.294, 2.006], [-6.018, 2.846, 4.012], [-2.006, 2.846, 4.012], [-4.012, 4.398, 4.012], [-8.024, 4.398, 4.012], [-4.012, 0.0, 6.018], [-6.018, 1.294, 6.018], [-8.024, 0.0, 6.018], [-2.006, 1.294, 6.018], [-0.034, 4.354, 7.966], [-3.987, 4.43, 8.108], [-2.029, 2.807, 8.017], [-6.026, 2.834, 8.029], [-0.191, 5.524, 9.983], [-6.137, 1.188, 9.998], [-4.037, 5.794, 10.102], [-1.876, 1.5, 10.23], [-0.977, 3.317, 11.46], [-6.462, 2.931, 11.807], [-4.451, 4.604, 12.133], [-5.608, 1.635, 13.379], [-4.308, 0.727, 13.429], [-2.64, 3.11, 13.48], [-7.425, 0.974, 14.898], [-2.017, 4.732, 14.942], [-4.467, 5.838, 14.988], [-4.361, 3.179, 14.999], [-6.182, 2.31, 15.155], [-7.164, 3.755, 15.215], [-1.852, 1.916, 15.237], [-0.94, 0.414, 15.497], [-3.619, 4.51, 16.054], [-6.357, 5.438, 16.127], [-3.642, 1.712, 16.216], [-0.918, 3.468, 16.259], [-5.607, 1.575, 16.782], [-0.179, 5.264, 16.955], [-2.775, 3.29, 17.143], [-2.813, 5.893, 17.246], [-5.195, 4.248, 17.285], [-0.026, 2.236, 17.453], [-6.316, 2.661, 18.409], [-0.955, 0.743, 18.486], [-3.634, 4.532, 18.602], [-4.554, 2.95, 19.385], [-1.826, 4.848, 19.402], [-7.207, 1.102, 19.375], [-4.558, 5.855, 19.62], [-1.857, 2.019, 19.617], [-7.188, 3.928, 19.586], [-6.306, 5.494, 20.553], [-3.65, 1.705, 20.559], [-0.925, 3.579, 20.555], [-2.731, 3.256, 21.471], [-0.05, 5.183, 21.43], [-5.427, 1.374, 21.526], [-5.409, 4.226, 21.742], [-2.734, 0.443, 21.684], [-0.059, 2.35, 21.802], [-3.606, 4.542, 22.622], [-0.942, 0.732, 22.594], [-6.296, 2.67, 22.708], [-4.467, 2.955, 23.597], [-1.838, 4.869, 23.447], [-7.231, 1.048, 23.815], [-4.406, 5.843, 23.916], [-1.616, 1.796, 24.16], [-7.186, 4.015, 23.862]]}, "structure_relaxed_in_r2scan": {"lattice_angstrom": [[0.0, 5.692, 0.0], [-8.024, 0.0, 0.0], [-1.582, -0.939, 43.558]], "species": ["Rh", "Rh", "Rh", "Rh", "O", "O", "O", "O", "Rh", "O", "Rh", "O", "Al", "Al", "O", "In", "O", "O", "O", "Al", "P", "O", "O", "In", "In", "P", "P", "P", "P", "Al", "Al", "In", "In", "P", "P", "Al", "P", "Al", "P", "In", "In", "P", "P", "Al", "P", "Al", "P", "In", "In", "P", "P", "Al", "P", "Al", "P", "In", "In", "P", "P", "Al", "P", "Al", "P", "P", "P", "In", "In", "Al", "P", "Al", "P", "P", "In", "P", "O", "P", "In", "O", "O", "O", "O", "Al", "O", "O", "Al", "Al", "Rh", "Rh", "Rh", "O", "O", "O", "O", "O", "O", "Rh", "Rh", "Rh", "O", "O", "O", "O", "O", "O", "Rh", "Rh", "Rh", "O", "O", "O", "O", "O", "O", "Rh", "Rh", "Rh", "O", "O", "O", "O", "O", "O"], "cartesian_positions_angstrom": [[-1.757, 2.664, -18.868], [-7.28, 4.673, -18.88], [-4.492, 0.599, -19.041], [-6.945, 1.348, -17.955], [-3.665, 5.057, -17.744], [-0.921, 1.473, -17.475], [-6.489, 3.599, -17.407], [-0.952, 4.384, -16.969], [-2.224, 0.299, -16.754], [-3.991, 2.367, -16.336], [-4.881, 4.254, -16.405], [-6.196, 0.289, -16.228], [-7.371, 4.448, -16.013], [-5.415, 1.735, -15.439], [-3.312, 4.937, -15.25], [-2.118, 2.984, -15.302], [-6.26, 3.279, -15.002], [-0.236, 5.176, -14.646], [-4.807, 1.252, -13.832], [-3.618, 5.663, -13.676], [-0.445, 5.797, -13.283], [-7.716, 1.403, -13.094], [-1.964, 0.488, -13.164], [-5.996, 2.593, -12.439], [-1.955, 2.804, -12.156], [-4.085, 4.198, -11.942], [-7.963, 4.315, -11.805], [-6.006, 1.295, -10.141], [-2.021, 1.268, -10.085], [-4.04, 5.628, -10.011], [-8.008, 5.713, -9.893], [-5.995, 2.807, -8.083], [-2.019, 2.818, -8.061], [-4.012, 4.38, -7.998], [-8.016, 4.35, -7.971], [-4.012, 0.0, -6.018], [-6.018, 1.294, -6.018], [-8.024, 0.0, -6.018], [-2.006, 1.294, -6.018], [-6.018, 2.846, -4.012], [-2.006, 2.846, -4.012], [-4.012, 4.398, -4.012], [-8.024, 4.398, -4.012], [-4.012, 0.0, -2.006], [-6.018, 1.294, -2.006], [-8.024, 0.0, -2.006], [-2.006, 1.294, -2.006], [-6.018, 2.846, 0.0], [-2.006, 2.846, 0.0], [-4.012, 4.398, 0.0], [-8.024, 4.398, 0.0], [-4.012, 0.0, 2.006], [-6.018, 1.294, 2.006], [-8.024, 0.0, 2.006], [-2.006, 1.294, 2.006], [-6.018, 2.846, 4.012], [-2.006, 2.846, 4.012], [-4.012, 4.398, 4.012], [-8.024, 4.398, 4.012], [-4.012, 0.0, 6.018], [-6.018, 1.294, 6.018], [-8.024, 0.0, 6.018], [-2.006, 1.294, 6.018], [-0.05, 4.407, 8.0], [-4.005, 4.379, 8.027], [-2.007, 2.788, 8.077], [-6.066, 2.852, 8.025], [-0.209, 5.628, 10.058], [-6.079, 1.186, 9.973], [-3.952, 5.802, 9.946], [-1.996, 1.5, 10.271], [-0.603, 3.644, 11.472], [-6.242, 2.999, 11.723], [-4.246, 4.636, 12.022], [-5.419, 1.644, 13.302], [-4.12, 0.739, 13.336], [-2.377, 3.21, 13.287], [-7.249, 1.009, 14.806], [-1.833, 4.767, 14.849], [-4.292, 5.861, 14.908], [-4.169, 3.206, 14.88], [-5.992, 2.343, 15.031], [-6.984, 3.782, 15.133], [-1.678, 1.96, 15.112], [-0.771, 0.455, 15.37], [-3.427, 4.537, 15.918], [-6.184, 5.462, 16.028], [-3.466, 1.743, 16.09], [-0.742, 3.499, 16.157], [-5.427, 1.603, 16.656], [-0.013, 5.299, 16.836], [-2.609, 3.316, 17.012], [-2.648, 5.927, 17.131], [-5.054, 4.264, 17.19], [0.138, 2.283, 17.37], [-6.133, 2.662, 18.302], [-0.773, 0.763, 18.369], [-3.469, 4.544, 18.471], [-4.34, 2.916, 19.203], [-1.629, 4.825, 19.217], [-6.98, 1.027, 19.151], [-4.357, 5.83, 19.572], [-1.665, 2.004, 19.569], [-6.994, 3.892, 19.536], [-6.142, 5.502, 20.456], [-3.475, 1.73, 20.469], [-0.775, 3.597, 20.446], [-2.626, 3.352, 21.302], [0.065, 5.23, 21.244], [-5.283, 1.468, 21.313], [-5.322, 4.329, 21.777], [-2.609, 0.544, 21.729], [0.048, 2.391, 21.737], [-3.468, 4.584, 22.56], [-0.776, 0.729, 22.518], [-6.15, 2.639, 22.579], [-4.27, 2.954, 23.489], [-1.67, 4.8, 23.333], [-6.943, 0.964, 23.368], [-4.226, 5.892, 23.924], [-1.386, 1.681, 24.146], [-7.12, 3.868, 23.888]]}}, {"contact_face": "(101)", "contact_strains_percent": [-0.9, -5.7], "area_angstrom2": 91.3, "formula": "Al34In28O80P60Rh32", "electron_barrier_eV": 1.95, "hole_barrier_eV": 0.28, "interface_energy_J_per_m2": -4.91, "rough_electron_barriers_at_the_semiconductors_upper_and_lower_faces_from_the_field_in_its_middle_eV": [1.75, 2.15], "k_mesh": [4, 2, 1], "largest_force_eV_per_angstrom": 0.537, "relaxation_settled": false, "thickest_mixed_layer_angstrom": 3.4, "contact_atoms": 112, "contact_atoms_over_3.6_angstrom_from_the_semiconductors": 48, "structure_from_the_learned_potential": {"lattice_angstrom": [[4.012, 5.692, 0.0], [-12.035, 5.692, 0.0], [-3.046, 4.068, 41.853]], "species": ["O", "Rh", "O", "Rh", "O", "Rh", "Rh", "O", "Rh", "O", "Rh", "Rh", "Rh", "O", "O", "O", "O", "Al", "O", "O", "O", "Al", "O", "Al", "O", "P", "O", "Al", "Al", "Al", "O", "O", "O", "P", "O", "O", "P", "O", "O", "O", "P", "O", "In", "P", "In", "P", "In", "P", "In", "P", "Al", "P", "P", "P", "Al", "P", "Al", "Al", "In", "In", "In", "In", "P", "P", "P", "P", "Al", "P", "Al", "P", "Al", "P", "Al", "P", "In", "In", "In", "In", "P", "P", "P", "P", "Al", "P", "Al", "P", "Al", "P", "Al", "P", "In", "In", "In", "In", "P", "P", "P", "P", "Al", "P", "Al", "P", "Al", "P", "Al", "P", "In", "In", "In", "In", "P", "P", "P", "P", "Al", "P", "Al", "P", "Al", "P", "Al", "P", "P", "P", "P", "P", "In", "In", "In", "In", "Al", "Al", "P", "P", "Al", "Al", "P", "P", "P", "In", "P", "In", "In", "P", "P", "In", "O", "O", "O", "O", "O", "O", "O", "P", "Al", "Al", "Al", "Al", "O", "O", "P", "P", "O", "P", "O", "O", "O", "O", "O", "O", "O", "O", "O", "O", "Rh", "Rh", "Rh", "Rh", "Rh", "Rh", "Rh", "Rh", "O", "O", "O", "O", "O", "O", "O", "O", "O", "O", "O", "O", "Rh", "Rh", "Rh", "Rh", "Rh", "Rh", "Rh", "Rh", "O", "O", "O", "O", "O", "O", "O", "O", "O", "O", "O", "O", "O", "O", "O", "O", "Rh", "Rh", "Rh", "Rh", "Rh", "Rh", "Rh", "Rh", "O", "O", "O", "O", "O", "O", "O", "O"], "cartesian_positions_angstrom": [[-4.972, 5.23, -17.962], [0.121, 5.652, -17.828], [-8.498, 8.327, -17.766], [-3.182, 5.724, -17.647], [-7.395, 3.734, -17.553], [-1.856, 2.745, -17.514], [3.091, 6.109, -17.458], [-1.493, 6.205, -17.125], [-8.444, 5.366, -17.149], [-6.182, 10.017, -17.413], [-6.403, 8.024, -17.096], [-5.386, 3.681, -16.963], [2.217, 3.628, -16.895], [1.334, 6.833, -16.65], [-3.276, 3.974, -16.535], [-0.278, 2.048, -16.496], [-6.853, 6.264, -16.402], [-4.035, 8.453, -16.043], [0.489, 4.545, -15.75], [-9.846, 6.534, -15.975], [-2.345, 7.999, -15.613], [-6.285, 10.501, -15.544], [-8.332, 4.457, -15.288], [-0.397, 3.136, -15.112], [-6.644, 8.734, -15.203], [-9.674, 7.895, -15.142], [-5.215, 4.556, -15.045], [0.975, 6.09, -15.046], [-6.768, 5.423, -14.796], [-3.389, 4.293, -14.667], [-4.617, 7.49, -14.632], [-2.427, 5.78, -14.48], [-0.301, 7.145, -14.458], [-1.85, 7.178, -14.329], [-1.964, 3.137, -14.303], [1.043, 2.455, -14.294], [-6.101, 7.643, -14.111], [-7.258, 11.046, -14.185], [2.331, 5.704, -14.011], [-8.702, 7.668, -13.994], [3.642, 5.665, -13.212], [-0.226, 1.303, -12.481], [1.667, 2.7, -12.089], [-4.042, 4.28, -12.119], [-2.04, 8.469, -12.071], [-7.817, 4.592, -12.188], [-1.859, 3.03, -11.987], [0.054, 4.62, -12.055], [-5.902, 8.913, -11.903], [-8.252, 9.873, -11.661], [-4.019, 5.625, -10.166], [-2.029, 6.92, -10.056], [-5.941, 7.07, -10.096], [-10.021, 6.878, -10.063], [-7.914, 5.719, -10.13], [-2.05, 1.363, -9.982], [0.022, 5.679, -10.014], [-8.117, 11.425, -9.891], [-2.016, 8.513, -8.085], [-10.034, 8.5, -8.087], [-5.967, 8.553, -8.045], [-2.038, 2.896, -8.011], [-4.052, 4.428, -8.041], [-7.988, 4.447, -8.052], [0.013, 4.392, -7.986], [-8.023, 10.051, -7.95], [-8.024, 5.692, -6.018], [-6.018, 6.986, -6.018], [-4.012, 5.692, -6.018], [-2.006, 6.986, -6.018], [-12.035, 5.692, -6.018], [-10.03, 6.986, -6.018], [0.0, 5.692, -6.018], [-2.006, 1.294, -6.018], [-6.018, 8.538, -4.012], [-6.018, 2.846, -4.012], [2.006, 2.846, -4.012], [-2.006, 2.846, -4.012], [-8.024, 4.398, -4.012], [-4.012, 4.398, -4.012], [-8.024, 10.09, -4.012], [0.0, 4.398, -4.012], [-8.024, 5.692, -2.006], [-6.018, 6.986, -2.006], [-4.012, 5.692, -2.006], [-2.006, 6.986, -2.006], [-12.035, 5.692, -2.006], [-10.03, 6.986, -2.006], [0.0, 5.692, -2.006], [-2.006, 1.294, -2.006], [-6.018, 8.538, 0.0], [-6.018, 2.846, 0.0], [2.006, 2.846, 0.0], [-2.006, 2.846, 0.0], [-8.024, 4.398, 0.0], [-4.012, 4.398, 0.0], [-8.024, 10.09, 0.0], [0.0, 4.398, 0.0], [-8.024, 5.692, 2.006], [-6.018, 6.986, 2.006], [-4.012, 5.692, 2.006], [-2.006, 6.986, 2.006], [-12.035, 5.692, 2.006], [-10.03, 6.986, 2.006], [0.0, 5.692, 2.006], [-2.006, 1.294, 2.006], [-6.018, 8.538, 4.012], [-6.018, 2.846, 4.012], [2.006, 2.846, 4.012], [-2.006, 2.846, 4.012], [-8.024, 4.398, 4.012], [-4.012, 4.398, 4.012], [-8.024, 10.09, 4.012], [0.0, 4.398, 4.012], [-8.024, 5.692, 6.018], [-6.018, 6.986, 6.018], [-4.012, 5.692, 6.018], [-2.006, 6.986, 6.018], [-12.035, 5.692, 6.018], [-10.03, 6.986, 6.018], [0.0, 5.692, 6.018], [-2.006, 1.294, 6.018], [-8.023, 10.004, 7.942], [0.018, 4.413, 7.984], [-8.036, 4.388, 8.003], [-4.032, 4.418, 8.046], [-2.01, 2.888, 8.008], [-2.024, 8.532, 8.056], [-10.053, 8.494, 8.068], [-5.992, 8.466, 8.13], [0.027, 5.851, 9.876], [-8.055, 11.293, 9.903], [-1.934, 1.351, 10.015], [-10.058, 6.852, 10.01], [-8.034, 5.601, 10.066], [-4.025, 5.666, 10.125], [-2.036, 7.0, 10.074], [-6.04, 6.94, 10.193], [0.219, 4.489, 11.744], [-1.872, 3.082, 11.876], [-8.012, 9.872, 11.797], [-10.051, 8.39, 11.976], [-2.096, 8.665, 12.022], [-4.027, 4.299, 12.073], [-8.094, 4.444, 12.052], [-5.923, 8.447, 12.291], [0.69, 5.316, 13.004], [-8.136, 10.931, 12.992], [-1.297, 2.127, 13.683], [-3.891, 6.875, 13.713], [-1.39, 6.364, 13.972], [-8.96, 6.74, 13.892], [1.439, 2.827, 14.047], [-2.479, 7.421, 14.19], [-4.476, 5.297, 14.251], [0.302, 5.874, 14.626], [-7.989, 5.382, 14.513], [-8.325, 10.88, 14.717], [-6.235, 5.294, 14.565], [-3.374, 1.969, 14.998], [-1.949, 2.643, 14.944], [-9.978, 7.412, 14.897], [-2.22, 4.136, 14.917], [-6.127, 8.646, 14.961], [-5.017, 9.729, 15.002], [2.097, 5.505, 15.315], [-11.046, 6.304, 15.266], [-7.523, 9.342, 15.321], [-2.586, 7.73, 15.696], [-1.101, 2.375, 16.23], [-0.504, 5.574, 16.273], [-4.129, 5.325, 15.998], [-5.713, 7.732, 16.159], [-8.1, 6.036, 16.374], [-8.97, 7.861, 16.769], [-5.945, 5.681, 16.628], [0.041, 7.421, 16.98], [-2.392, 4.869, 16.851], [2.269, 6.376, 17.191], [-3.617, 8.71, 17.152], [-10.085, 5.721, 17.28], [-0.047, 3.962, 17.443], [-5.886, 3.777, 17.379], [1.66, 4.715, 17.875], [-3.268, 3.378, 17.723], [-11.828, 6.04, 17.92], [-8.704, 8.54, 18.664], [-1.708, 1.456, 18.954], [-2.501, 5.825, 18.53], [-7.785, 4.299, 18.635], [0.601, 2.806, 18.927], [-0.295, 7.17, 18.841], [-5.455, 6.04, 18.499], [-6.25, 9.819, 18.594], [0.014, 1.148, 19.704], [-0.859, 5.476, 19.564], [-5.962, 4.267, 19.34], [-6.99, 8.214, 19.435], [2.037, 3.936, 19.65], [-2.956, 2.718, 19.614], [-3.82, 7.05, 19.204], [-9.065, 5.327, 19.539], [3.416, 5.143, 20.363], [-1.516, 3.834, 20.373], [-2.441, 8.162, 20.076], [-7.676, 6.582, 20.213], [0.847, 5.232, 20.418], [-4.162, 4.077, 20.077], [-5.188, 8.002, 20.13], [-10.282, 6.491, 20.431], [-7.122, 8.962, 21.226], [-0.084, 1.884, 21.574], [-1.006, 6.343, 21.383], [-6.025, 4.837, 21.202], [-9.763, 8.911, 21.498], [-2.791, 2.13, 21.53], [-3.634, 6.331, 21.179], [-8.663, 4.59, 21.414], [-10.323, 7.198, 22.29], [0.725, 6.076, 22.222], [-4.246, 4.702, 21.921], [-5.433, 8.678, 22.047], [-8.389, 10.11, 22.139], [-1.311, 3.23, 22.261], [-2.335, 7.487, 21.993], [-7.335, 5.76, 22.156], [-10.91, 5.503, 22.973], [0.203, 4.32, 22.878], [-5.181, 3.25, 23.191], [-6.041, 7.012, 22.795], [2.516, 5.736, 22.939], [-2.605, 4.484, 22.946], [-3.829, 8.219, 23.134], [-8.597, 6.776, 23.134]]}, "structure_relaxed_in_r2scan": {"lattice_angstrom": [[4.012, 5.692, 0.0], [-12.035, 5.692, 0.0], [-3.0, 4.147, 41.904]], "species": ["O", "Rh", "O", "Rh", "O", "Rh", "Rh", "O", "Rh", "O", "Rh", "Rh", "Rh", "O", "O", "O", "O", "Al", "O", "O", "O", "Al", "O", "Al", "O", "P", "O", "Al", "Al", "Al", "O", "O", "O", "P", "O", "O", "P", "O", "O", "O", "P", "O", "In", "P", "In", "P", "In", "P", "In", "P", "Al", "P", "P", "P", "Al", "P", "Al", "Al", "In", "In", "In", "In", "P", "P", "P", "P", "Al", "P", "Al", "P", "Al", "P", "Al", "P", "In", "In", "In", "In", "P", "P", "P", "P", "Al", "P", "Al", "P", "Al", "P", "Al", "P", "In", "In", "In", "In", "P", "P", "P", "P", "Al", "P", "Al", "P", "Al", "P", "Al", "P", "In", "In", "In", "In", "P", "P", "P", "P", "Al", "P", "Al", "P", "Al", "P", "Al", "P", "P", "P", "P", "P", "In", "In", "In", "In", "Al", "Al", "P", "P", "Al", "Al", "P", "P", "P", "In", "P", "In", "In", "P", "P", "In", "O", "O", "O", "O", "O", "O", "O", "P", "Al", "Al", "Al", "Al", "O", "O", "P", "P", "O", "P", "O", "O", "O", "O", "O", "O", "O", "O", "O", "O", "Rh", "Rh", "Rh", "Rh", "Rh", "Rh", "Rh", "Rh", "O", "O", "O", "O", "O", "O", "O", "O", "O", "O", "O", "O", "Rh", "Rh", "Rh", "Rh", "Rh", "Rh", "Rh", "Rh", "O", "O", "O", "O", "O", "O", "O", "O", "O", "O", "O", "O", "O", "O", "O", "O", "Rh", "Rh", "Rh", "Rh", "Rh", "Rh", "Rh", "Rh", "O", "O", "O", "O", "O", "O", "O", "O"], "cartesian_positions_angstrom": [[-4.977, 5.235, -17.972], [0.098, 5.671, -17.836], [-8.425, 8.37, -17.849], [-3.194, 5.771, -17.605], [-7.42, 3.731, -17.538], [-1.894, 2.727, -17.496], [3.008, 6.09, -17.392], [-1.487, 6.024, -16.994], [-8.596, 5.27, -17.109], [-6.315, 9.909, -17.518], [-6.664, 7.941, -17.145], [-5.378, 3.754, -16.895], [2.255, 3.543, -16.828], [1.265, 6.825, -16.608], [-3.342, 4.033, -16.444], [-0.39, 2.005, -16.391], [-7.055, 6.198, -16.427], [-3.731, 8.657, -15.952], [0.516, 4.456, -15.757], [-10.042, 6.467, -16.186], [-2.176, 8.008, -15.52], [-6.602, 10.491, -15.704], [-8.376, 4.456, -15.219], [-0.373, 3.101, -15.006], [-6.854, 8.752, -15.269], [-9.667, 7.713, -15.19], [-5.319, 4.662, -15.001], [0.96, 5.991, -15.03], [-6.968, 5.556, -14.652], [-3.441, 4.356, -14.584], [-4.84, 7.434, -15.441], [-2.561, 5.882, -14.37], [-0.265, 7.004, -14.325], [-1.795, 7.177, -14.19], [-1.975, 3.209, -14.268], [1.154, 2.408, -14.249], [-6.033, 7.679, -14.341], [-7.26, 11.089, -14.205], [2.321, 5.612, -14.03], [-8.628, 7.158, -14.237], [3.625, 5.641, -13.23], [-0.295, 1.29, -12.527], [1.59, 2.721, -11.957], [-4.044, 4.324, -12.082], [-2.015, 8.511, -11.962], [-7.759, 4.653, -12.216], [-1.907, 2.99, -11.942], [-0.008, 4.6, -12.031], [-5.788, 8.88, -12.054], [-8.198, 9.789, -11.744], [-4.022, 5.657, -10.111], [-2.027, 6.935, -10.009], [-5.925, 7.123, -10.156], [-10.038, 6.84, -10.048], [-7.893, 5.75, -10.126], [-2.045, 1.307, -9.986], [0.003, 5.664, -9.981], [-8.11, 11.338, -9.908], [-2.017, 8.533, -8.038], [-10.044, 8.483, -8.065], [-5.954, 8.549, -8.047], [-2.036, 2.868, -8.013], [-4.04, 4.418, -8.043], [-7.983, 4.46, -8.072], [0.006, 4.369, -7.983], [-8.026, 10.022, -7.953], [-8.024, 5.692, -6.018], [-6.018, 6.986, -6.018], [-4.012, 5.692, -6.018], [-2.006, 6.986, -6.018], [-12.035, 5.692, -6.018], [-10.03, 6.986, -6.018], [0.0, 5.692, -6.018], [-2.006, 1.294, -6.018], [-6.018, 8.538, -4.012], [-6.018, 2.846, -4.012], [2.006, 2.846, -4.012], [-2.006, 2.846, -4.012], [-8.024, 4.398, -4.012], [-4.012, 4.398, -4.012], [-8.024, 10.09, -4.012], [0.0, 4.398, -4.012], [-8.024, 5.692, -2.006], [-6.018, 6.986, -2.006], [-4.012, 5.692, -2.006], [-2.006, 6.986, -2.006], [-12.035, 5.692, -2.006], [-10.03, 6.986, -2.006], [0.0, 5.692, -2.006], [-2.006, 1.294, -2.006], [-6.018, 8.538, 0.0], [-6.018, 2.846, 0.0], [2.006, 2.846, 0.0], [-2.006, 2.846, 0.0], [-8.024, 4.398, 0.0], [-4.012, 4.398, 0.0], [-8.024, 10.09, 0.0], [0.0, 4.398, 0.0], [-8.024, 5.692, 2.006], [-6.018, 6.986, 2.006], [-4.012, 5.692, 2.006], [-2.006, 6.986, 2.006], [-12.035, 5.692, 2.006], [-10.03, 6.986, 2.006], [0.0, 5.692, 2.006], [-2.006, 1.294, 2.006], [-6.018, 8.538, 4.012], [-6.018, 2.846, 4.012], [2.006, 2.846, 4.012], [-2.006, 2.846, 4.012], [-8.024, 4.398, 4.012], [-4.012, 4.398, 4.012], [-8.024, 10.09, 4.012], [0.0, 4.398, 4.012], [-8.024, 5.692, 6.018], [-6.018, 6.986, 6.018], [-4.012, 5.692, 6.018], [-2.006, 6.986, 6.018], [-12.035, 5.692, 6.018], [-10.03, 6.986, 6.018], [0.0, 5.692, 6.018], [-2.006, 1.294, 6.018], [-8.014, 10.007, 7.953], [0.022, 4.416, 7.998], [-8.023, 4.391, 8.025], [-4.029, 4.422, 8.063], [-2.008, 2.897, 7.984], [-2.015, 8.533, 8.037], [-10.047, 8.506, 8.039], [-5.982, 8.473, 8.107], [0.033, 5.864, 9.87], [-8.045, 11.316, 9.889], [-1.929, 1.368, 10.009], [-10.046, 6.862, 9.996], [-8.017, 5.618, 10.07], [-4.026, 5.678, 10.123], [-2.036, 7.009, 10.074], [-6.032, 6.97, 10.203], [0.221, 4.507, 11.752], [-1.892, 3.103, 11.836], [-8.013, 9.921, 11.824], [-10.044, 8.422, 11.931], [-2.078, 8.67, 11.995], [-4.034, 4.354, 12.112], [-8.064, 4.49, 12.1], [-5.911, 8.482, 12.297], [0.688, 5.338, 13.015], [-8.154, 10.969, 13.018], [-1.331, 2.239, 13.701], [-3.881, 6.892, 13.78], [-1.388, 6.37, 14.001], [-8.943, 6.763, 13.925], [1.46, 2.874, 14.046], [-2.461, 7.457, 14.176], [-4.45, 5.311, 14.324], [0.299, 5.893, 14.629], [-7.976, 5.396, 14.53], [-8.334, 10.905, 14.741], [-6.222, 5.304, 14.659], [-3.396, 1.974, 15.034], [-2.006, 2.713, 14.958], [-9.994, 7.434, 14.884], [-2.387, 4.185, 14.976], [-6.141, 8.695, 14.998], [-5.077, 9.825, 15.063], [2.084, 5.536, 15.33], [-11.07, 6.353, 15.252], [-7.568, 9.364, 15.369], [-2.533, 7.855, 15.67], [-1.13, 2.455, 16.227], [-0.524, 5.58, 16.278], [-4.131, 5.5, 16.092], [-5.726, 7.804, 16.217], [-8.104, 6.12, 16.443], [-8.988, 7.975, 16.767], [-5.949, 5.765, 16.69], [0.026, 7.425, 17.003], [-2.435, 4.903, 16.935], [2.278, 6.434, 17.192], [-3.562, 8.77, 17.184], [-10.031, 5.778, 17.346], [-0.022, 4.0, 17.459], [-5.839, 3.852, 17.433], [1.711, 4.74, 17.88], [-3.284, 3.396, 17.782], [-11.795, 6.111, 17.934], [-8.626, 8.613, 18.708], [-1.649, 1.544, 18.935], [-2.51, 5.854, 18.602], [-7.737, 4.384, 18.684], [0.687, 2.82, 18.908], [-0.267, 7.155, 18.876], [-5.491, 6.133, 18.572], [-6.172, 9.882, 18.647], [0.047, 1.193, 19.726], [-0.876, 5.462, 19.584], [-5.944, 4.341, 19.398], [-6.94, 8.28, 19.515], [2.087, 3.969, 19.663], [-2.961, 2.723, 19.646], [-3.801, 7.132, 19.271], [-9.006, 5.409, 19.603], [3.382, 5.227, 20.423], [-1.535, 3.836, 20.409], [-2.435, 8.241, 20.15], [-7.711, 6.739, 20.376], [0.801, 5.172, 20.457], [-4.189, 4.04, 20.185], [-5.162, 8.058, 20.224], [-10.271, 6.53, 20.51], [-7.024, 9.181, 21.238], [-0.047, 1.959, 21.585], [-1.041, 6.305, 21.435], [-6.005, 4.996, 21.233], [-9.678, 8.94, 21.505], [-2.758, 2.07, 21.504], [-3.587, 6.339, 21.191], [-8.611, 4.674, 21.474], [-10.299, 7.274, 22.357], [0.716, 6.041, 22.203], [-4.269, 4.765, 22.007], [-5.4, 8.782, 22.138], [-8.361, 10.158, 22.185], [-1.342, 3.228, 22.304], [-2.327, 7.545, 22.014], [-7.341, 5.861, 22.252], [-10.926, 5.592, 23.07], [0.111, 4.344, 22.971], [-5.15, 3.29, 23.223], [-6.065, 7.136, 22.899], [2.465, 5.682, 22.977], [-2.695, 4.388, 23.026], [-3.791, 8.277, 23.185], [-8.594, 6.854, 23.254]]}}], "notes_on_the_results": {"notes": ["the relaxation of cell 2 stopped before it had settled, so those values aren't a fully relaxed interface's", "at hole barriers under 0.25 eV the Fermi level is inside r²SCAN's own valence band, whose holes may hold the barrier up", "in all of its cells the two crystals have mixed, so the interface isn't abrupt: the barrier there is that of the mixed layer found, and not of the contact's own crystal and face, and the interface energy includes the heat of that reaction, as far as this thin cell and short search let it go", "the search could add or remove atoms at the chemical potentials given, as if from a reservoir, and the interface energy includes what that gained; had the two crystals been their only source, with pure elements left over or the alloy's proportions shifted, the same cells would give −3.79 J/m², or less if those elements reacted in turn"]}, "run_times": ["structure search with the learned potential PET-MAD, 2 runs (122 to 234 atoms): 668 to 1,382 s each on 16 vCPUs (AMD EPYC).", "r²SCAN relaxation in our DFT code, 2 runs (122 to 234 atoms): 895 to 2,863 s each on 16 vCPUs (Intel Xeon).", "r²SCAN single point in our DFT code (122 atoms): 437 s on 16 vCPUs (AMD EPYC).", "r²SCAN single point in our DFT code (234 atoms): 601 s on 16 vCPUs (Intel Xeon)."]}